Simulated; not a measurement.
{"material": "amorphous SiO₂/largely crystalline HfO₂ with an oxide layer of 50% B and 50% Mg", "family": "dipole layers between amorphous silica and largely crystalline hafnia", "design": {"dopant": "Mg", "codopant": "B", "share": 50}, "added_cations_1e14_per_cm2": {"B": 3.63, "Mg": 3.63}, "method": "Learned potentials made this structure. NEP89 quenched the two films, and PET-MAD relaxed them, and then, with every mass set to 25 u, melted the middle of the stack at 5000 K, held it at 3200 K for 4.5 ps, cooled it to 1400 K in 9 ps and then to 100 K, and relaxed it. r²SCAN at 500 eV (PAW, Γ point, dipole correction) then relaxed it for up to 12 steps, towards 0.12 eV/Å. Atoms tagged 0 stayed where the potentials put them, and those tagged 2 moved as one body. The undoped stacks' and crystalline oxides' values were calculated beforehand in the DFT code, with the same PAW files. A threshold shift is the vacuum step of a blank, which is the same stack with a layer of HfO₂, less this stack's.", "check_against_measurements": "This method missed its check: for six elements, differences between mean shifts were 0.32 V off, where 0.25 was allowed and predicting no change gives 0.44. That supports a large change's direction, and not its size. The other quantities are unchecked.", "limits": "There is no silicon channel, gate metal or fixed charge, and the layer was put at the interface by hand. The potentials have no explicit long-range electrostatics. PET-MAD's energies favour large dipoles more than r²SCAN's do, so it probably exaggerates differences between layers. The slab's free faces can set its gap. The melt's height is fixed by an assumed volume for each oxide, which the added thickness mostly repeats.", "note": "This is one small glass. Its step scatters from glass to glass by 0.6 to 1.2 V, depending on the layer, so only the mean of many is a prediction. A state's shares are as the DFT code divides it among the atoms, and another division would give other shares.", "zero_of_the_shifts": "The blank only adds HfO₂ to HfO₂, which should shift nothing, yet its vacuum step lies 0.26 ± 0.05 V from that of the stack with no layer, for an unknown cause. So the zero of these shifts is unsure by about that much, and those from the blank were mostly more negative than the measured ones. This layer's mean shift is negative from the blank and positive from the stack with no layer, so the calculation doesn't show which way it moves a threshold.", "threshold_shift_of_all_cells_V": {"mean": -0.23, "standard_error": 0.079, "cells": 127, "mean_from_the_stack_with_no_layer": 0.039}, "r2SCAN": {"vacuum_step_hafnia_less_silica_eV": -0.79, "slab_gap_eV": 4.399, "highest_filled_state_shares": {"O": 0.96, "Si": 0.0, "Hf": 0.04, "B": 0.0, "Mg": 0.0}, "lowest_empty_state_shares": {"O": 0.39, "Si": 0.0, "Hf": 0.61, "B": 0.0, "Mg": 0.0}, "threshold_shift_V": -0.264, "largest_force_left_eV_per_angstrom": 0.087, "dopants": {"B": {"effective_coordination_number": 2.96, "oxygen_bond_angstrom": 1.377, "share_of_its_oxygens_on_Si": 0.09, "share_of_its_oxygens_on_Hf": 0.91}, "Mg": {"effective_coordination_number": 4.12, "oxygen_bond_angstrom": 2.03, "share_of_its_oxygens_on_Si": 0.2, "share_of_its_oxygens_on_Hf": 0.8}}, "Si_O_Si_bridges": 44, "oxygens_on_one_Si": 8, "O_O_bonds": 0}, "structure_from_the_learned_potentials": {"cell_angstrom": [10.5, 10.5, 28.0], "elements": "O Si O O O Si Si Si Si O O Si O O Si O O Si O O O Si O O O O O Si Si Si O O O O O Si O Si O Si O O O Si Si O O O Si Si O O Si O Si O O O O O O Si O O Si O O O O O O Si Hf O O Hf O Hf O Hf O O Hf O Hf O O O O O Hf Hf Hf O O Hf O O O Hf O Hf O Hf O O O O Hf Hf Hf Hf O Hf O O O Hf O O O O O Hf O Hf O O O O Hf O O O O Hf O O O O O Hf O O O B Mg O O O B B Mg O B O O O O O Mg Mg", "tags": "000101101000011110101101111000110100010111000001100111101000011001010111222211211122221111112221221122221111221112222112212122111112211121222211111111111111111111", "positions_angstrom": [[9.705, 2.914, 5.144], [5.353, 4.503, 6.555], [2.316, 9.972, 5.669], [6.209, 3.806, 10.483], [0.91, 6.389, 7.484], [9.775, 6.147, 12.452], [4.843, 0.135, 11.622], [0.956, 6.766, 5.885], [1.782, 7.198, 11.44], [6.154, 0.969, 7.75], [7.594, 1.298, 5.582], [10.492, 2.656, 8.294], [0.578, 3.699, 7.199], [7.285, 9.124, 9.62], [4.994, 2.778, 10.741], [1.604, 7.317, 9.857], [1.552, 10.078, 10.348], [9.18, 1.547, 5.92], [5.036, 10.17, 10.086], [6.654, 5.392, 6.175], [1.568, 3.052, 16.728], [2.029, 10.054, 11.882], [1.204, 1.643, 8.672], [1.022, 10.232, 13.079], [8.376, 6.849, 12.766], [5.528, 1.662, 11.891], [9.635, 5.128, 11.195], [7.882, 5.614, 7.181], [3.874, 9.891, 6.205], [2.011, 6.292, 8.67], [0.415, 7.288, 12.25], [6.536, 6.386, 9.835], [5.508, 2.968, 6.038], [2.611, 5.854, 11.809], [10.183, 0.298, 5.571], [0.75, 9.684, 6.134], [4.953, 0.424, 5.502], [7.658, 7.541, 9.392], [9.308, 1.839, 7.519], [2.44, 4.43, 10.989], [9.645, 10.438, 9.62], [3.774, 3.619, 11.331], [0.666, 5.363, 5.062], [6.073, 1.426, 6.185], [3.725, 6.947, 6.368], [9.153, 5.271, 6.336], [5.13, 4.514, 8.176], [2.232, 4.854, 9.417], [10.084, 3.553, 11.235], [10.303, 4.247, 5.877], [4.221, 5.457, 5.91], [9.85, 3.121, 9.693], [0.666, 0.105, 9.094], [8.643, 10.014, 11.996], [6.349, 4.853, 9.264], [3.804, 10.355, 7.769], [9.381, 2.712, 12.43], [2.442, 7.147, 5.432], [4.506, 8.368, 6.13], [0.769, 9.697, 7.767], [0.193, 8.203, 5.668], [7.238, 6.488, 13.825], [5.302, 9.577, 12.704], [7.91, 7.113, 7.831], [4.909, 0.551, 8.719], [2.724, 8.444, 12.019], [7.689, 4.542, 8.402], [4.5, 1.986, 9.427], [3.37, 6.848, 7.964], [3.301, 0.526, 11.962], [9.042, 7.779, 10.275], [8.692, 9.443, 10.524], [0.849, 6.584, 22.499], [0.841, 2.582, 20.931], [0.849, 5.107, 21.115], [4.347, 1.33, 22.512], [3.191, 8.85, 14.84], [3.736, 2.104, 16.618], [2.598, 5.433, 22.932], [9.274, 0.003, 17.135], [6.041, 9.297, 19.3], [7.139, 4.963, 14.4], [6.096, 3.993, 21.405], [6.099, 0.182, 22.938], [0.845, 1.327, 22.511], [7.845, 10.36, 21.117], [2.623, 9.298, 19.332], [2.573, 4.043, 19.325], [1.558, 8.508, 16.796], [0.167, 2.337, 14.837], [9.206, 3.659, 14.411], [4.24, 10.487, 18.916], [7.847, 6.583, 22.502], [4.344, 7.831, 20.924], [0.847, 10.362, 21.11], [1.126, 2.581, 18.732], [2.596, 2.624, 22.886], [7.842, 2.583, 20.926], [4.615, 3.187, 14.896], [4.315, 7.986, 13.485], [6.099, 7.873, 22.879], [7.846, 1.332, 22.51], [4.348, 10.358, 21.123], [2.597, 3.992, 21.41], [9.821, 3.729, 19.195], [0.072, 1.042, 18.091], [2.778, 6.734, 18.314], [7.575, 7.374, 15.183], [6.097, 9.245, 21.407], [9.596, 9.248, 21.396], [3.479, 7.59, 16.555], [5.343, 4.844, 15.722], [5.803, 8.894, 15.295], [4.348, 6.578, 22.507], [2.591, 7.876, 22.877], [9.589, 2.628, 22.888], [7.843, 7.833, 20.917], [1.156, 7.918, 18.646], [4.955, 0.648, 15.443], [9.598, 5.438, 22.929], [4.346, 5.107, 21.116], [9.339, 4.311, 16.231], [9.597, 7.878, 22.867], [4.216, 5.163, 18.8], [4.344, 2.579, 20.926], [2.596, 9.244, 21.402], [4.388, 9.45, 17.084], [7.596, 2.215, 14.844], [2.793, 1.365, 18.395], [7.598, 6.335, 18.28], [7.654, 8.156, 18.811], [9.598, 0.184, 22.927], [6.097, 5.432, 22.93], [9.486, 9.067, 18.892], [5.86, 6.853, 13.121], [9.129, 5.108, 17.958], [2.592, 0.181, 22.93], [5.903, 4.182, 19.34], [7.846, 5.11, 21.114], [0.849, 7.832, 20.913], [6.094, 2.624, 22.881], [9.595, 3.995, 21.411], [5.224, 1.432, 17.961], [4.121, 4.006, 17.18], [10.441, 6.452, 18.226], [7.026, 8.434, 15.787], [1.442, 9.84, 15.132], [9.936, 10.236, 15.358], [6.779, 3.517, 16.728], [4.016, 6.39, 14.949], [5.014, 9.907, 15.918], [1.225, 2.198, 15.678], [6.675, 2.587, 18.564], [10.157, 5.229, 13.711], [7.44, 2.43, 16.213], [7.928, 1.54, 17.157], [1.208, 3.543, 11.495], [2.165, 1.188, 15.521], [7.602, 9.028, 16.888], [5.054, 6.338, 17.254], [9.715, 0.471, 13.337], [5.753, 1.851, 14.04]]}, "structure_after_r2SCAN": {"cell_angstrom": [10.5, 10.5, 28.0], "elements": "O Si O O O Si Si Si Si O O Si O O Si O O Si O O O Si O O O O O Si Si Si O O O O O Si O Si O Si O O O Si Si O O O Si Si O O Si O Si O O O O O O Si O O Si O O O O O O Si Hf O O Hf O Hf O Hf O O Hf O Hf O O O O O Hf Hf Hf O O Hf O O O Hf O Hf O Hf O O O O Hf Hf Hf Hf O Hf O O O Hf O O O O O Hf O Hf O O O O Hf O O O O Hf O O O O O Hf O O O B Mg O O O B B Mg O B O O O O O Mg Mg", "tags": "000101101000011110101101111000110100010111000001100111101000011001010111222211211122221111112221221122221111221112222112212122111112211121222211111111111111111111", "positions_angstrom": [[9.705, 2.914, 5.144], [5.353, 4.503, 6.555], [2.316, 9.972, 5.669], [6.176, 3.809, 10.482], [0.91, 6.389, 7.484], [9.661, 6.204, 12.373], [4.781, 0.113, 11.596], [0.956, 6.766, 5.885], [1.67, 7.199, 11.427], [6.154, 0.969, 7.75], [7.594, 1.298, 5.582], [10.492, 2.656, 8.294], [0.578, 3.699, 7.199], [7.247, 9.147, 9.545], [4.954, 2.784, 10.724], [1.537, 7.302, 9.841], [1.56, 10.078, 10.293], [9.18, 1.547, 5.92], [4.999, 10.156, 10.069], [6.654, 5.392, 6.175], [1.245, 2.972, 16.46], [1.961, 10.045, 11.84], [1.204, 1.643, 8.672], [0.874, 10.214, 12.959], [8.191, 6.808, 12.573], [5.456, 1.645, 11.857], [9.718, 5.244, 11.064], [7.882, 5.614, 7.181], [3.874, 9.891, 6.205], [2.011, 6.292, 8.67], [0.321, 7.342, 12.268], [6.535, 6.39, 9.826], [5.508, 2.968, 6.038], [2.484, 5.851, 11.82], [10.183, 0.298, 5.571], [0.75, 9.684, 6.134], [4.953, 0.424, 5.502], [7.637, 7.56, 9.374], [9.308, 1.839, 7.519], [2.387, 4.428, 10.989], [9.629, 10.471, 9.605], [3.736, 3.632, 11.316], [0.666, 5.363, 5.062], [6.073, 1.426, 6.185], [3.725, 6.947, 6.368], [9.153, 5.271, 6.336], [5.13, 4.514, 8.176], [2.231, 4.854, 9.412], [10.038, 3.643, 11.158], [10.303, 4.247, 5.877], [4.221, 5.457, 5.91], [9.817, 3.175, 9.636], [0.651, 0.113, 9.079], [8.504, 10.074, 11.932], [6.345, 4.854, 9.263], [3.804, 10.355, 7.769], [9.183, 2.859, 12.267], [2.442, 7.147, 5.432], [4.506, 8.368, 6.13], [0.769, 9.697, 7.767], [0.193, 8.203, 5.668], [7.027, 6.428, 13.602], [5.243, 9.543, 12.656], [7.91, 7.113, 7.831], [4.909, 0.551, 8.719], [2.639, 8.444, 11.942], [7.689, 4.542, 8.402], [4.48, 1.988, 9.407], [3.37, 6.848, 7.964], [3.244, 0.502, 11.971], [9.016, 7.837, 10.251], [8.63, 9.491, 10.473], [0.424, 6.512, 22.252], [0.416, 2.51, 20.684], [0.424, 5.035, 20.868], [3.922, 1.258, 22.265], [2.894, 8.728, 14.664], [3.394, 2.056, 16.416], [2.174, 5.361, 22.685], [8.938, -0.076, 16.959], [5.63, 9.234, 19.064], [6.962, 4.923, 14.229], [5.672, 3.921, 21.158], [5.674, 0.11, 22.691], [0.42, 1.255, 22.264], [7.42, 10.288, 20.87], [2.206, 9.233, 19.082], [2.161, 3.984, 19.079], [1.191, 8.372, 16.58], [-0.166, 2.193, 14.592], [8.928, 3.664, 14.233], [3.821, 10.43, 18.7], [7.423, 6.511, 22.255], [3.919, 7.759, 20.677], [0.422, 10.29, 20.863], [0.727, 2.564, 18.468], [2.171, 2.552, 22.639], [7.417, 2.511, 20.679], [4.415, 3.128, 14.751], [4.184, 7.941, 13.387], [5.675, 7.801, 22.632], [7.422, 1.26, 22.263], [3.923, 10.286, 20.876], [2.172, 3.919, 21.163], [9.386, 3.665, 18.965], [-0.268, 0.985, 17.873], [2.367, 6.624, 18.127], [7.294, 7.37, 14.937], [5.672, 9.173, 21.16], [9.171, 9.176, 21.149], [3.118, 7.488, 16.373], [5.071, 4.796, 15.587], [5.43, 8.774, 15.128], [3.923, 6.506, 22.26], [2.166, 7.804, 22.63], [9.165, 2.555, 22.641], [7.418, 7.761, 20.67], [0.759, 7.79, 18.424], [4.626, 0.553, 15.256], [9.173, 5.366, 22.682], [3.922, 5.035, 20.869], [9.173, 4.194, 16.075], [9.173, 7.806, 22.62], [3.823, 5.094, 18.606], [3.919, 2.507, 20.68], [2.171, 9.172, 21.155], [3.989, 9.374, 16.884], [7.343, 2.211, 14.734], [2.418, 1.336, 18.182], [7.173, 6.324, 17.968], [7.25, 8.107, 18.58], [9.174, 0.111, 22.68], [5.672, 5.36, 22.683], [9.088, 9.021, 18.673], [5.647, 6.738, 12.877], [8.665, 5.016, 17.724], [2.168, 0.109, 22.684], [5.514, 4.102, 19.109], [7.422, 5.038, 20.867], [0.424, 7.76, 20.666], [5.669, 2.552, 22.634], [9.17, 3.923, 21.164], [4.859, 1.373, 17.751], [3.78, 3.964, 16.956], [9.972, 6.369, 18.04], [6.699, 8.383, 15.573], [1.156, 9.702, 14.984], [9.657, 10.123, 15.215], [6.59, 3.545, 16.633], [3.833, 6.325, 14.772], [4.631, 9.815, 15.734], [0.902, 2.085, 15.436], [6.34, 2.475, 18.426], [9.933, 5.257, 13.638], [7.2, 2.421, 16.1], [7.601, 1.477, 17.02], [1.151, 3.524, 11.468], [1.852, 1.083, 15.318], [7.234, 9.006, 16.662], [4.68, 6.293, 17.122], [9.58, 0.468, 13.316], [5.543, 1.77, 13.955]]}, "run_times": ["melt and quench of 2 cells with the learned potential PET-MAD, 64 runs (162 atoms): 2,674 to 4,575 s each on 4 vCPUs (AMD EPYC, Intel Xeon).", "r²SCAN relaxation, 128 runs (162 atoms): 99 to 1,332 s each on 16 vCPUs (AMD EPYC, Intel Xeon).", "HSE06 single point, 4 runs (162 atoms): 365 to 832 s each on 16 vCPUs (AMD EPYC, Intel Xeon)."]}